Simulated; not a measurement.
{"formula": "Ba4AgIn", "space_group": "P4/mmm", "property": "relaxed structure and formation energy", "method": {"name": "r²SCAN", "program": "dft", "known_error": "On layered and molecular crystals in our tests, it missed measured formation enthalpies by 0.09 eV per atom on average, and without dispersion forces made volumes 4% too large. Its competing phases and elements may have used any of our builds. Put on one zero, their energies agreed within 0.13 meV per atom in nine of ten, but about one magnetic run in fifty ended in another state."}, "notes": ["A learned potential took the relaxation's first steps, and DFT finished it. No distortion of lower symmetry was looked for, except any that an order of spins or orbitals brings, so the crystal may be unstable against one.", "The hull is built from a list of measured and predicted phases of these elements, in the same method. Most of those were relaxed by a learned potential and then loosely by DFT, which in a few left the potential's cell as it was.", "In our tests the cohesive energies of 22 transition metals missed by 0.4 eV per atom on average, and a compound carries its elements' errors in proportion.", "The states at the Fermi level are averaged over about 0.1 eV.", "A label such as Ba1 counts that element's sites, in the structure's order.", "The formation energy is relative to bcc Ba, fcc Ag and tetragonal In.", "Our list of phases has no other structure of this formula, so none was compared.", "r²SCAN can give a metal moments that are too large, or that the real one lacks, and can choose the wrong order."], "caution": "Some of these results are doubtful; see the notes after them.", "structure": {"cell": {"a": 4.197, "c": 15.852}, "sites": [["Ba", "2g", 0, 0, 0.368], ["Ba", "2h", 0.5, 0.5, 0.1223], ["Ag", "1a", 0, 0, 0], ["In", "1d", 0.5, 0.5, 0.5]], "relaxed_in": "r²SCAN", "before_relaxation": {"source": "a calculated one from the Alexandria database", "space_group": "P4/mmm", "cell": {"a": 4.251, "c": 15.295}, "sites": [["Ba", "2g", 0, 0, 0.3657], ["Ba", "2h", 0.5, 0.5, 0.1268], ["Ag", "1a", 0, 0, 0], ["In", "1d", 0.5, 0.5, 0.5]]}}, "values": {"formation_energy_eV_per_atom": -0.288, "energy_above_hull_meV_per_atom": 38, "cohesive_energy_eV_per_atom": 2.52, "band_gap_eV": 0.0, "states_at_fermi_level_per_eV_per_atom": 0.76, "unenhanced_sommerfeld_coefficient_mJ_per_K2_per_mol_of_atoms": 1.79, "density_g_per_cm3": 4.59, "volume_Å3_per_atom": 46.54, "magnetic_order": "ferromagnetic", "kind_of_order_is_decided_in_this_method": false, "net_moment_μB_per_formula_unit": 1.05, "dimensions_of_bonding": 2, "is_polar": false, "nearest_neighbours_Å": {"Ba–Ag": 3.55, "Ba–In": 3.63}, "neighbours": {"Ba1": "4 In at 3.63 Å and 5 Ba (1 at 4.18 and 4 at 4.20 Å)", "Ba2": "4 Ag at 3.55 Å and 5 Ba (1 at 3.88 and 4 at 4.20 Å)", "Ag": "8 Ba at 3.55 Å [cube]", "In": "8 Ba at 3.63 Å [cube]"}, "lowest_mixture_of_other_formulas": [{"formula": "Ba3In", "space_group": "P6_3/m", "share_of_atoms": 0.667, "formation_energy_eV_per_atom": -0.356, "structure_is_from": "OQMD"}, {"formula": "BaAg", "space_group": "Pnma", "share_of_atoms": 0.333, "formation_energy_eV_per_atom": -0.267, "structure_is_from": "the Materials Project"}], "energy_above_that_mixture_meV_per_atom": 38}, "notes_on_the_results": {"notes": ["The strongest bonds, judged by their lengths, form layers, and the shortest contact between those is Ba–Ba at 4.90 Å.", "The relaxed crystal is itself among the listed phases, one from Alexandria.", "The magnetic order is undecided, since the lowest states are too close to rank with confidence."]}, "run_times": {"relaxation_and_ground_state": ["The learned potential PET-MAD, first guess at the structure, which DFT may not use (6 atoms): 14 s on 4 vCPUs (AMD EPYC).", "r²SCAN single point, 7 runs: from 11 s (6 atoms, 144 k-points, light settings) to 97 s (12 atoms, 72 k-points, spin-polarised, light settings) on 4 vCPUs (AMD EPYC), summing to 5.2 min.", "r²SCAN single point, 3 runs (spin-polarised, light settings): from 30 s (12 atoms, 72 k-points) to 51 s (24 atoms, 49 k-points) on 16 vCPUs (AMD EPYC), summing to 2.2 min.", "r²SCAN relaxation, 4 runs (spin-polarised): from 22 s (6 atoms, 243 k-points, 5 steps) to 43 s (12 atoms, 98 k-points, 5 steps) on 16 vCPUs (AMD EPYC), summing to 2.3 min.", "r²SCAN single point with band energies (6 atoms, 324 k-points, bands at 102 k-points, spin-polarised): 19 s on 16 vCPUs (AMD EPYC).", "Together these used 98 vCPU-minutes."]}}